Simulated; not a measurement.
{"film": "amorphous In–Ga–Zn oxide (In:Ga:Zn = 2:1:3)", "defect": "an oxygen vacancy", "method": "Plane-wave PAW DFT in VASP 6.6.1, with the potentials In_d, Ga_d_GW, Zn, O and H, at 450 eV, in a periodic amorphous cell of about 72 metal atoms, made self-consistent at the one k-point (¼, ¼, ¼). Each run begins with a rough one in PBEsol, which in a charged cell gives a BRMIX warning, as it starts from neutral atoms. Every run is a single point at a structure that r²SCAN relaxed in our DFT code, in a cell that a learned potential had quenched. A defect's structure is a minimum from a search about one site. It needn't be the lowest there, nor its charge the stable one. The cell has one defect for about 100 O, and a uniform background cancels any charge. Its O are matched to the perfect film's by the least movement, which also names any vacant site, and a distance from the defect is from the nearest of that site and its H. The O K edge is the absorption of X-rays by one O's 1s electron, in the dipole approximation, as the mean of three polarisations. The cell is made self-consistent, without spin, with a whole 1s electron or half of one taken from that O and from the cell, in the meta-GGA r²SCAN or LAK. With that density held, the empty levels are found at four special k-points. A line's energy is its level, plus the cost in total energy of the whole hole in the same functional, plus one constant for each method, which puts crystalline ZnO's highest peak at 537.6 eV, the median of seven published spectra, which span 1.1 eV. Lines are Gaussians, 1 eV wide at half height, and there are no vibrations or excitations of a second electron. Everything is for 528 to 548 eV. The edge is where the cross-section first reaches 0.25 Mb, the mean energy is weighted by it, and a peak is a maximum that stands out by 3% of the highest. An initial-state shift is the depth of r²SCAN's 1s level with no hole, less the mean in the perfect cell. For that, the levels of the half of the atoms that lie furthest from the defect are aligned with the perfect cell's. The O is the hydroxyl's, or at a vacancy the one within 4 Å whose level the vacancy changes most, up or down. It's compared with the O at the same site of the perfect film. A film's spectrum would be the mean over all its O. The initial-state shifts aren't corrected for the charged defect's periodic images or background. In, Ga and Zn count as bonded to O within 2.65, 2.35 and 2.5 Å, and to H within 2.45, 2.2 and 2.25, and H to O within 1.3.", "film's_making": "The film is modelled by 7 cubic, periodic and stoichiometric cells of 162 atoms, with no surface and no hydrogen of their own. A learned potential cooled each from a melt, at 10 K/ps from 1,900 to 700 K, at no pressure. 3 more of this film's cells were dropped for beginning to crystallise. r²SCAN relaxed the cells to zero pressure, though a cube keeps a shear stress of about 1 GPa, and aged them: it put a vacancy (neutral, and +2) or a proton at each O, or a hydride beside each metal atom, relaxed, undid that and relaxed again, and kept any form that was over 0.04 eV lower with no O–O or metal–metal bond. A wider search can still find lower ones. A sputtered or ALD film isn't made so, and its structure may differ.", "known_errors": "At three sites in r²SCAN with a whole hole, a 3×3×3 mesh in place of the four k-points changed the cross-section by 1% on average, and moved the edge and peaks by at most 0.1 eV, though a faint peak can come or go. No larger cell was tried, and no second code has repeated a spectrum.", "lab_check": "Six measured peaks of crystalline β-Ga₂O₃, In₂O₃ and Mg(OH)₂ were compared with our nearest ones. On the scale that we had fixed beforehand, from the highest peaks of ZnO and MgO, r²SCAN's with a whole hole were 1.0 eV off on average, or 30% of the peaks' spacing, which misses our bar of 15%. That matched different peaks of MgO, so after seeing the spectra we set the scale here on ZnO alone. On it the miss is 0.5 eV (15%) with a whole hole in either functional, which is no fresh test. Half a hole does as well on the oxides, but gives no separate first peak in the hydroxide. The heights weren't checked, and we found no measured spectrum of a film like these or of a defect.", "series": "O K edges: oxygen vacancies in amorphous In–Ga–Zn oxide (In:Ga:Zn = 2:1:3)", "cell": {"name": "cell 4, site 155", "atoms_with_no_defect": "In24 Ga12 Zn36 O90", "side_Å": 12.63, "film's_density_g/cm³": 6.06}, "charge": "+2", "metals_about_the_vacant_site_in_the_perfect_film": "In2Zn", "atoms_within_4_Å_of_the_defect_or_described_below,_by_their_numbers_in_this_cell,_xyz_in_Å": "the vacant site: 0.00 0.00 0.00; Zn 40: -1.43 1.45 -1.26; Zn 67: 1.05 2.26 0.65; In 1: 2.17 -0.69 -1.38; O 121: 2.55 1.01 -0.02; O 98: -1.35 -2.36 -0.34; O 104: 0.05 2.61 -1.00; O 125: 0.17 1.70 2.29; O 159: -2.64 1.06 0.34; O 97: 1.25 0.69 -2.62; In 11: -2.89 -0.92 -0.21; O 139: 0.60 -1.91 -2.30; In 19: -0.11 -0.31 3.04; O 96: -2.10 -0.10 -2.32; Zn 48: -0.33 -0.35 -3.12; O 82: -0.25 -2.43 2.38; O 116: 2.99 -1.63 0.32; O 72: 2.01 -0.73 2.68; Ga 24: 3.16 -0.10 1.35; Ga 34: 0.03 -3.29 -1.20; Ga 25: 1.16 2.55 -2.56; In 7: 1.91 -2.87 1.97", "O": "atom 104", "is": "the most changed O within 4 Å", "neighbours_(and_how_many_O_each_metal_has)": "Zn at 1.90 Å (4 O), Ga at 1.92 Å (4 O), Zn at 1.96 Å (4 O), In at 2.27 Å (6 O)", "from_the_defect_Å": 2.8, "in_the_perfect_film": "Ga at 1.89 Å (4 O), Zn at 1.95 Å (5 O), Zn at 1.96 Å (4 O), In at 2.18 Å (6 O)", "moved_from_there_Å": 0.18, "initial-state_shift_in_r²SCAN_eV": 0.57, "of_which_the_change_from_the_perfect_film_eV": 0.36, "absorption_in_the_perfect_film": {"cross-section_in_Mb_at_every_0.5_eV_from_528_eV": {"r²SCAN, whole hole": "0.00 0.00 0.00 0.00 0.00 0.00 0.02 0.05 0.12 0.23 0.35 0.54 0.82 1.07 1.10 0.91 0.71 0.72 0.90 0.93 0.86 0.83 0.82 0.75 0.66 0.58 0.55 0.55 0.51 0.45 0.42 0.39 0.36 0.37 0.39 0.35 0.32 0.33 0.35 0.37 0.40", "r²SCAN, half a hole": "0.00 0.00 0.00 0.00 0.00 0.02 0.05 0.10 0.17 0.23 0.33 0.50 0.73 0.92 1.02 0.89 0.76 0.88 1.05 1.03 0.97 1.00 1.03 0.95 0.82 0.75 0.77 0.72 0.63 0.57 0.51 0.47 0.48 0.50 0.46 0.41 0.40 0.40 0.41 0.44 0.45", "LAK, whole hole": "0.00 0.00 0.00 0.00 0.00 0.00 0.02 0.06 0.14 0.23 0.35 0.55 0.83 1.06 1.07 0.86 0.67 0.70 0.87 0.90 0.83 0.82 0.79 0.71 0.61 0.53 0.51 0.52 0.49 0.44 0.41 0.38 0.36 0.36 0.38 0.35 0.32 0.33 0.34 0.36 0.40"}, "peaks_in_eV_(and_Mb)": {"r²SCAN, whole hole": "534.8 (1.12), 537.3 (0.94)", "r²SCAN, half a hole": "535.0 (1.02), 537.2 (1.07), 538.9 (1.03)", "LAK, whole hole": "534.7 (1.10), 537.3 (0.91)"}, "edge_eV": {"r²SCAN, whole hole": 532.61, "r²SCAN, half a hole": 532.64, "LAK, whole hole": 532.59}, "mean_energy_eV": {"r²SCAN, whole hole": 538.96, "r²SCAN, half a hole": 539.28, "LAK, whole hole": 538.93}}, "absorption_with_the_defect": {"cross-section_in_Mb_at_every_0.5_eV_from_528_eV": {"r²SCAN, whole hole": "0.00 0.00 0.00 0.00 0.00 0.00 0.03 0.09 0.19 0.32 0.40 0.54 0.75 0.99 1.11 1.01 0.88 0.85 0.91 0.93 0.82 0.72 0.74 0.72 0.65 0.56 0.48 0.47 0.47 0.43 0.40 0.36 0.32 0.30 0.34 0.38 0.38 0.34 0.30 0.29 0.33", "r²SCAN, half a hole": "0.00 0.00 0.00 0.00 0.00 0.02 0.06 0.14 0.25 0.32 0.39 0.49 0.67 0.90 1.00 0.97 0.89 0.98 1.17 1.13 0.92 0.90 0.98 0.99 0.87 0.70 0.64 0.63 0.60 0.53 0.49 0.42 0.38 0.40 0.46 0.46 0.43 0.38 0.35 0.37 0.38", "LAK, whole hole": "0.00 0.00 0.00 0.00 0.00 0.01 0.05 0.12 0.23 0.33 0.39 0.54 0.73 0.96 1.10 0.98 0.85 0.82 0.88 0.89 0.78 0.70 0.73 0.68 0.61 0.52 0.44 0.44 0.45 0.42 0.39 0.36 0.31 0.29 0.33 0.39 0.38 0.34 0.29 0.29 0.33"}, "peaks_in_eV_(and_Mb)": {"r²SCAN, whole hole": "535.0 (1.11), 537.3 (0.94), 545.6 (0.39)", "r²SCAN, half a hole": "535.1 (1.00), 537.2 (1.19), 539.3 (1.00), 545.3 (0.47)", "LAK, whole hole": "535.0 (1.10), 537.3 (0.91), 545.7 (0.39)"}, "edge_eV": {"r²SCAN, whole hole": 532.21, "r²SCAN, half a hole": 532.02, "LAK, whole hole": 532.09}, "mean_energy_eV": {"r²SCAN, whole hole": 538.7, "r²SCAN, half a hole": 539.02, "LAK, whole hole": 538.67}}, "change_from_the_perfect_film_eV": {"edge": {"r²SCAN, whole hole": -0.4, "r²SCAN, half a hole": -0.62, "LAK, whole hole": -0.5}, "mean energy": {"r²SCAN, whole hole": -0.25, "r²SCAN, half a hole": -0.27, "LAK, whole hole": -0.26}}, "run_times": ["r²SCAN ground state, with core levels and field gradients, in VASP, 2 runs (161 to 162 atoms): 482 to 672 s each on 16 vCPUs (AMD EPYC, Intel Xeon).", "r²SCAN single point with a core hole, and its absorption at that density, in VASP, 2 runs (161 to 162 atoms): 1,311 to 1,827 s each on 16 vCPUs (AMD EPYC).", "r²SCAN single point with half a core hole, and its absorption at that density, in VASP, 2 runs (161 to 162 atoms): 2,315 to 4,328 s each on 16 vCPUs (AMD EPYC).", "LAK single point with a core hole, and its absorption at that density, in VASP, 2 runs (161 to 162 atoms): 1,104 to 2,854 s each on 16 vCPUs (AMD EPYC).", "LAK ground state, with core levels and field gradients, in VASP, 2 runs (161 to 162 atoms): 457 to 791 s each on 16 vCPUs (AMD EPYC, Intel Xeon)."]}